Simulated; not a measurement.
{"formula": "Y14Ge4O29F5", "space_group": "P1", "property": "refractive index and optical absorption", "method": {"name": "r²SCAN by independent particles, moved to HSE06's gap, without excitons, local fields, phonons or spin–orbit coupling", "program": "dft", "known_error": "We have no test on magnets, and in our tests on 54 other crystals with direct gaps over 1.2 eV, it missed the refractive index measured below the gap by 3% on average."}, "notes": ["The onsets share the error of HSE06's gap. We have no test on such magnets, and in our tests on 44 magnetic insulators of 3d metals HSE06 missed the measured gap by 0.7 eV on average.", "Coordinates of k are in the reciprocal axes of the conventional cell.", "The remaining notes are on the crystal's structure and ground state.", "Where the moments lie on non-metals, the gap in r²SCAN can be far narrower than a hybrid functional's.", "r²SCAN can choose the wrong magnetic order, or give one to a crystal that really has none."], "caution": "Some of these results are doubtful; see the notes after them.", "structure": {"cell": {"a": 5.582, "b": 10.894, "c": 12.131, "alpha": 90.26, "beta": 90.02, "gamma": 79.62}, "sites": [["Y", "1a", 0, 0, 0], ["Y", "1a", -0.0027, 1.0003, 0.2879], ["Y", "1a", 0.0532, 0.3313, 0.6508], ["Y", "1a", 0.1106, 0.6576, 0.9954], ["Y", "1a", 0.1084, 0.6595, 0.2857], ["Y", "1a", 0.1922, 0.0091, 0.6437], ["Y", "1a", 0.4263, 0.1563, 0.1447], ["Y", "1a", 0.5072, 0.504, 0.7906], ["Y", "1a", 0.4919, 0.5045, 0.5011], ["Y", "1a", 0.5516, 0.8293, 0.1422], ["Y", "1a", 0.6173, 0.161, 0.7875], ["Y", "1a", 0.6151, 0.162, 0.5011], ["Y", "1a", 0.6868, 0.505, 0.1425], ["Y", "1a", 0.9091, 0.6593, 0.6434], ["Ge", "1a", 0.0529, 0.3325, 0.3679], ["Ge", "1a", 0.0631, 0.33, 0.9236], ["Ge", "1a", 0.5502, 0.8318, 0.4204], ["Ge", "1a", 0.554, 0.8324, 0.8643], ["O", "1a", 0.1209, 0.1947, 0.0047], ["O", "1a", 0.1247, 0.195, 0.2885], ["O", "1a", 0.1245, 0.6238, 0.805], ["O", "1a", 0.2444, 0.9916, 0.1444], ["O", "1a", 0.2427, 0.5019, 0.6518], ["O", "1a", 0.3019, 0.3318, 0.8269], ["O", "1a", 0.2886, 0.3386, 0.4663], ["O", "1a", 0.3157, 0.8278, 0.961], ["O", "1a", 0.3103, 0.8278, 0.3248], ["O", "1a", 0.3559, 0.6643, 0.1423], ["O", "1a", 0.3676, 0.174, 0.6441], ["O", "1a", 0.4745, 0.5206, 0.3144], ["O", "1a", 0.4892, 0.9695, 0.7859], ["O", "1a", 0.487, 0.9682, 0.501], ["O", "1a", 0.6157, 0.7001, 0.78], ["O", "1a", 0.6157, 0.696, 0.5001], ["O", "1a", 0.6433, 0.1473, 0.3139], ["O", "1a", 0.6393, 0.141, 0.9742], ["O", "1a", 0.7406, 0.4888, 0.6432], ["O", "1a", 0.7483, 0.9937, 0.1438], ["O", "1a", 0.7979, 0.8314, 0.9593], ["O", "1a", 0.791, 0.8327, 0.3244], ["O", "1a", 0.8218, 0.3288, 0.8269], ["O", "1a", 0.8083, 0.3301, 0.4608], ["O", "1a", 0.8639, 0.1656, 0.6436], ["O", "1a", 0.8632, 0.6701, 0.1407], ["O", "1a", 0.9929, 0.4634, 0.0064], ["O", "1a", 1.1033, 0.8189, 0.6452], ["O", "1a", 0.9901, 0.464, 0.2821], ["F", "1a", 0.1191, 0.6289, 0.4698], ["F", "1a", 0.4876, 0.5319, 0.9705], ["F", "1a", 0.5333, 0.337, 0.1339], ["F", "1a", 0.9781, 0.0201, 0.4736], ["F", "1a", 0.9855, 0.0272, 0.8162]], "relaxed_in": "r²SCAN", "starting_structure": "a calculated one from the Materials Project"}, "values": {"refractive_index_at_long_wavelengths": 1.88, "electronic_permittivity": 3.52, "refractive_index_at_589_nm": 2.04, "refractive_index_at_589_nm_by_polarisation": {"nearly perpendicular to the ac plane": 1.97, "along a": 2.02, "nearly perpendicular to the ab plane": 2.11}, "birefringence_at_long_wavelengths": 0.056, "birefringence_at_589_nm": 0.139, "abbe_number": null, "onset_of_direct_absorption_at_1_per_μm_eV": 2.24, "onset_above_band_gap_eV": 0.14, "onset_of_direct_absorption_at_10_per_μm_eV": 2.72, "direct_absorption_at_589_nm_per_μm": 0, "efficiency_of_an_ideal_solar_cell_0.5_μm_thick_by_direct_absorption_percent": 16.2}, "ground_state": {"method": "r²SCAN", "program": "dft", "energy_above_hull_meV_per_atom": 108, "magnetic_order": "ferromagnetic", "kind_of_order_is_decided_in_this_method": false}, "notes_on_the_results": {"notes": ["Every transition is moved up by 1.35 eV, which makes the least direct gap 2.23 eV, as in HSE06. The band gap in HSE06 is 2.09 eV, and without phonons nothing is absorbed between the two.", "The transition across r²SCAN's least direct gap, at the zone-boundary point k = (0.5, 0, 0), is weak: its Kane energy 2|p|²/m is 0.01 eV, as a mean over polarisations. No transition at that point up to 3.0 eV higher has a mean Kane energy of 1 eV.", "Some polarisation reaches 1 per μm at 2.23 eV, and at 2.34 eV all of them do, a spread of 0.11 eV. The first polarisation lies nearly perpendicular to the ab plane and the last nearly perpendicular to the ac plane, 82° apart.", "Up to 9 eV, the mean ε₂, smoothed by 0.1 eV, has a peak of 1.6 at 2.9 eV.", "The mean index rises by 0.0773 from 656 to 486 nm, for an Abbe number of 13.4, which doesn't count, since the crystal absorbs at or near those wavelengths.", "Sunlight (AM1.5G) offers 12.7 mA/cm² above the band gap of 2.09 eV, of which a film 500 nm thick on a mirror, with no reflection at its front, absorbs 9.8 by direct transitions. With only the radiative loss of a perfect absorber with that gap, a film's efficiency would be 16.2%. That is as uncertain as the absorption near the edge.", "The shift exceeds the gap that it corrects, so the strength of the absorption near the edge is uncertain. Where that absorption is strong, the index is uncertain too, even at long wavelengths. In a magnet one shift for all transitions is crude, and those within an ion's own shell, which colour many such crystals, are missing.", "The remaining notes are on the crystal's structure and ground state.", "The crystal's relaxation moved far from the starting structure.", "Started from a learned potential's guess instead, DFT relaxes the crystal into another form, with space group P1 and 13.96 Å³ per atom, which is 32 meV per atom lower, and which the energy above the hull doesn't count.", "The magnetic order is undecided, since the lowest states are too close to rank with confidence."]}, "run_times": {"this_property": ["HSE06 single point with band energies (52 atoms, 12 k-points, bands at 5 k-points, spin-polarised): 5.5 min on 32 vCPUs (Intel Xeon).", "r²SCAN single point with independent-particle optics (52 atoms, 64 k-points, 437 bands, k·p interpolation between the k-points, spin-polarised): 7.8 min on 16 vCPUs (Intel Xeon).", "r²SCAN single point with independent-particle optics (52 atoms, 64 k-points, 1 k-point for the optics, 136 empty bands, spin-polarised): 18 min on 16 vCPUs (Intel Xeon).", "Together these used 9.8 vCPU-hours."]}}